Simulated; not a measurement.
{"formula": "Sr3AlAs3", "space_group": "Cmce", "property": "refractive index and optical absorption", "method": {"name": "r²SCAN+rVV10 by independent particles, moved to HSE06's gap, without excitons, local fields, phonons or spin–orbit coupling", "program": "dft", "known_error": "In our tests on 54 crystals with direct gaps over 1.2 eV, it missed the refractive index measured below the gap by 3% on average, while Abbe numbers were about a quarter too high, and absorption near the edge was often only half the measured."}, "notes": ["The onsets share the error of HSE06's gap. In our tests on 150 semiconductors to which it gave 1 to 4 eV, HSE06 missed the measured gap by 0.3 eV on average, and was up to about 1 eV too narrow in ionic ones.", "The remaining notes are on the crystal's structure and ground state.", "The gap in r²SCAN+rVV10 is typically 20 to 30% too narrow, by our tests."], "caution": "Some of these results are doubtful; see the notes after them.", "values": {"refractive_index_at_long_wavelengths": 2.8, "electronic_permittivity": 7.84, "refractive_index_at_589_nm": 3.35, "refractive_index_at_589_nm_by_polarisation": {"along a": 3.53, "along b": 3.22, "along c": 3.3}, "birefringence_at_long_wavelengths": 0.086, "birefringence_at_589_nm": 0.316, "abbe_number": null, "onset_of_direct_absorption_at_1_per_μm_eV": 1.89, "onset_above_band_gap_eV": 0.3, "onset_of_direct_absorption_at_10_per_μm_eV": 2.37, "direct_absorption_at_589_nm_per_μm": 4.7, "efficiency_of_an_ideal_solar_cell_0.5_μm_thick_by_direct_absorption_percent": 21.3}, "structure": {"cell": {"a": 19.129, "b": 6.564, "c": 12.688}, "sites": [["Sr", "8f", 0, 0.174, 0.1512], ["Sr", "16g", 0.1769, 0.1877, 0.8687], ["Al", "8d", 0.4153, 0, 0], ["As", "8f", 0, 0.2096, 0.3976], ["As", "16g", 0.1586, 0.2042, 0.6201]], "relaxed_in": "r²SCAN+rVV10", "starting_structure": "a measured one from the Crystallography Open Database"}, "ground_state": {"method": "r²SCAN+rVV10", "program": "dft", "energy_above_hull_meV_per_atom": 0, "magnetic_order": "none"}, "notes_on_the_results": {"notes": ["Every transition is moved up by 0.31 eV, which makes the least direct gap 1.58 eV, as in HSE06. That is also its band gap.", "The transition across r²SCAN+rVV10's least direct gap, at Γ, is forbidden or nearly so: its Kane energy 2|p|²/m is under 0.01 eV. The first transition at that point whose mean Kane energy is 1 eV or more lies 0.73 eV higher.", "Direct absorption that is under 1 per μm, but can still matter in a thick piece, begins at the least direct gap of 1.58 eV.", "Some polarisation reaches 1 per μm at 1.85 eV, and at 1.98 eV all of them do, a spread of 0.13 eV. By axis, it is first reached at 1.98 eV along a, 1.94 eV along b and 1.85 eV along c.", "Up to 9 eV, the mean ε₂, smoothed, has a peak of 11 at 4.3 eV.", "Light of 589 nm lies above the direct gap, so the index there is the real part of a complex one, which we haven't tested and which can change fast with the wavelength. The mean index rises by 0.2027 from 656 to 486 nm, for an Abbe number of 11.6, which doesn't count, since the crystal absorbs at or near those wavelengths.", "Sunlight (AM1.5G) offers 26.0 mA/cm² above the band gap of 1.58 eV, of which a film 500 nm thick on a mirror, with no reflection at its front, absorbs 18.2. With only the radiative loss of a perfect absorber with that gap, a film's efficiency would be 21.3%.", "Spin–orbit coupling, which is left out, narrows the band gap by 0.05 eV, and may move the onsets by as much.", "The remaining notes are on the crystal's structure and ground state.", "Learned potentials relaxed some other structures of this formula and put them higher, and DFT didn't calculate them, so one may still be lower."]}, "run_times": {"this_property": ["HSE06 single point with band energies (28 atoms, 12 k-points, bands at 3 k-points): 42 s on 32 vCPUs (AMD EPYC).", "r²SCAN+rVV10 single point with independent-particle optics, 2 runs (28 atoms, 24 k-points): 31 s (1 k-point for the optics, 104 empty bands) and 12 min (201 empty bands) on 16 vCPUs (AMD EPYC).", "Together these used 3.7 vCPU-hours."]}}